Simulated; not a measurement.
{"formula": "Cs5BiMo4O16", "space_group": "C2/c", "property": "point defect", "of": {"defect": "Pr on Bi's site"}, "method": {"name": "DD-RSH-CAM supercell at one k-point, with the atoms held where r²SCAN left them after a search in PBEsol, and corrected for its size, with the 4f electrons of Pr held in the core, as many as Pr³⁺ has", "program": "VASP 6.6.1, with our DFT code for the band gap and the permittivities, and pydefect 0.10.1 for the correction", "known_error": "This sort of defect wasn't checked systematically, but donors' levels deeper than 0.1 eV were 0.4 eV from measured ones on average, and anion vacancies' 0.2 eV; any level at which the 4f shell of Pr gains or loses an electron is missing, and so is any charge that needs one."}, "notes": ["Charges from +4 to −2 were calculated, in a supercell of 104 atoms whose images lie 11.0 Å apart. There, at one mean-value k-point, away from Γ, VASP relaxed 22 defect structures with PBEsol, and then, with r²SCAN, the best at each charge that the defect held. A relaxation stops, often at its first step in the second functional, once it is predicted to gain under 4 meV more in the first or 8 meV in the second, and that gain is counted. One that runs out of steps may have up to 50 meV left. The size correction (after Kumagai and Oba) uses a static permittivity of 7.6 to 14.1 by axis.", "The 4f electrons of Pr are held in the core, so any band edge, level or trapping that they would bring is left out.", "An electron that might trap itself beside it wasn't sought. This Pr has no valence electron left to give once the defect's charge is 0, so at +2 and +4 the further holes are on the host's atoms. Only the nearest neighbours are listed, so longer bonds may be left out.", "The remaining notes are on the crystal's structure and ground state.", "With spin–orbit coupling a gap in r²SCAN is usually too narrow, so it needn't be nearer the real one than the gap without."], "caution": "Some of these results are doubtful; see the notes after them.", "structure": {"cell": {"a": 8.393, "b": 25.449, "c": 10.475, "beta": 109.98}, "sites": [["Cs", "4e", 0, 0.0606, 0.25], ["Cs", "8f", 0.1106, 0.4405, 0.9434], ["Cs", "8f", 0.121, 0.1879, 0.948], ["Bi", "4e", 0, 0.3043, 0.25], ["Mo", "8f", 0.2094, 0.3122, 0.6386], ["Mo", "8f", 0.2247, 0.0725, 0.6468], ["O", "8f", 0.0027, 0.0753, 0.5799], ["O", "8f", 0.0268, 0.31, 0.4829], ["O", "8f", 0.1084, 0.1792, 0.4024], ["O", "8f", 0.1918, 0.363, 0.7453], ["O", "8f", 0.1893, 0.3658, 0.2648], ["O", "8f", 0.1996, 0.4388, 0.4862], ["O", "8f", 0.2119, 0.4809, 0.2419], ["O", "8f", 0.2284, 0.2511, 0.727]], "relaxed_in": "r²SCAN", "starting_structure": "a calculated one from the Materials Project"}, "values": {"host_band_gap_eV": 6.64, "stable_charges": null, "transition_levels": [{"charges": "+4/+2", "above_valence_band_eV": null, "below_conduction_band_eV": null}, {"charges": "+2/0", "above_valence_band_eV": null, "below_conduction_band_eV": null}]}, "ground_state": {"method": "r²SCAN", "program": "our DFT code", "energy_above_hull_meV_per_atom": 0, "magnetic_order": "none"}, "notes_on_the_results": {"notes": ["VASP then ran DD-RSH-CAM on six of the defect's structures and on the perfect cell, with the atoms held. Those are the states that were stable in r²SCAN or might become so, and the hybrid hasn't tested any other charge. The valence-band top is the perfect cell's highest level, moved by r²SCAN's step from its k-point to the true top, and the gap of 6.6 eV is DD-RSH-CAM's by our DFT code. These values leave out spin–orbit coupling, which narrows the ground state's gap by 0.45 eV. DD-RSH-CAM's share of exact exchange falls from 100% at short range to 32% at long range, which is the inverse of the crystal's electronic permittivity, and is half way between at 0.4 Å. Where a band edge is made of d levels whose shell isn't full, DD-RSH-CAM's gap can be far too wide: by 1 to 3 eV in the monoxides from MnO to NiO (Liu et al., 2020, J. Phys.: Condens. Matter 32, 015502). In our tests it is 0.7 eV too wide in TiO₂, whose shell is empty, and in LiCoO₂, whose cobalt has no moment, it is 6.5 eV where HSE06 gives 4.2.", "The study in r²SCAN has these doubts. At a charge of +4, but for the move of the valence-band top to HSE06's, holes are bound hardly more deeply than in the perfect crystal, if at all, and may lie on the host. So that charge isn't counted. At a charge of +2, but for the move of the valence-band top to HSE06's, holes are bound hardly more deeply than in the perfect crystal, if at all, and may lie on the host. So that charge isn't counted. Whether a charge more positive than 0 is stable isn't known, since that turns on an energy that this method can't give. The hybrid ran only on its structures, so a level beside a charge of +4 and +2 isn't settled here either.", "As the Fermi level rises through the gap, the defect's charge seems to go from +4 to +2, then 0. (+4/+2) isn't settled, and came out 1.86 eV above the valence-band top and 4.78 eV below the conduction-band bottom. It takes more than one electron at once (negative U), and there the charge +3 lies 0.51 eV higher. (+2/0) isn't settled, and came out 2.15 eV above the valence-band top and 4.49 eV below the conduction-band bottom. It takes more than one electron at once (negative U), and there the charge +1 lies 0.48 eV higher. No negative state was found to be stable in the gap.", "Counting from the valence-band top, the study from r²SCAN's energies, in HSE06's gap of 4.9 eV, has (+4/+2) at 0.67 eV; (+2/0) at 1.05 eV. That puts (+4/+2) 4.20 eV and (+2/0) 3.82 eV below HSE06's conduction-band bottom. Not all of that study's levels are settled.", "At a charge of 0, it has 6 O at 2.37 to 2.50 Å, where Bi had 6 O at 2.20 to 2.62 Å. At a charge of +2, it has 7 O at 2.38 to 2.66 Å, where Bi had 6 O at 2.20 to 2.62 Å. At a charge of +4, it has 6 O at 2.33 to 2.49 Å, where Bi had 6 O at 2.20 to 2.62 Å.", "At a charge of +2, DD-RSH-CAM leaves a force of 1.3 eV/Å, net of any in the perfect cell, on an atom, so that state might gain up to some tenths of an eV by relaxing.", "The remaining notes are on the crystal's structure and ground state.", "The ground state's band edges weren't searched for again with spin–orbit coupling, so its gap with that may be too wide.", "Without spin–orbit coupling, a wide gap in r²SCAN of an oxide of Bi is typically within about 10% of the measured edge of absorption."]}, "run_times": {"this_property": ["Our DFT code, r²SCAN DFPT permittivity and Born charges with their ground state (52 atoms, 10 k-points, further k-points of its own for the field's response): 2.2 min on 16 vCPUs (Intel Xeon).", "Our DFT code, RPA@r²SCAN dielectric matrix at one q-point with its ground state (52 atoms, 1 k-point, 4,386 empty bands, 100 eV screening cutoff): 9.1 min on 16 vCPUs (Intel Xeon).", "Our DFT code, DD-RSH-CAM single point (52 atoms, 6 k-points): 6.8 min on 32 vCPUs (Intel Xeon).", "Our DFT code, DD-RSH-CAM's screened stand-in single point with band energies (52 atoms, 6 k-points, bands at 1 k-point): 6.4 min on 32 vCPUs (Intel Xeon).", "Our DFT code, r²SCAN single point (52 atoms, 10 k-points): 12 s on 16 vCPUs (AMD EPYC).", "Our DFT code, HSE06 single point with band energies (52 atoms, 6 k-points, bands at 1 k-point): 6.3 min on 32 vCPUs (Intel Xeon).", "Our DFT code, r²SCAN single point with band energies (52 atoms, 20 k-points, bands at 4 k-points): 53 s on 16 vCPUs (Intel Xeon).", "Our DFT code, r²SCAN DFPT Γ-point phonons, permittivity and Born charges with their ground state (52 atoms, 10 k-points, further k-points of its own for the field's response): 4.5 min on 16 vCPUs (AMD EPYC).", "pydefect, finite-size charge corrections, 35 runs: 2 to 8 s each on 4 vCPUs, summing to 1.7 min.", "Its runs, timed or not, include those on the perfect crystal, and the semilocal search for the defect's structures."]}}